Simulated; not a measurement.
{"title": "Electromigration barriers: the Al vacancy on CuAl(20-1)", "crystal": {"formula": "CuAl", "structure": "space group C2/m", "space group": "C2/m (12)", "r²SCAN conventional cell's edges in Å, and its angles": [11.975, 4.066, 6.854, 90.0, 124.883, 90.0]}, "face": "An ideal cut, bare and relaxed, with no search for a reconstruction or segregation. It has Al and Cu outermost. Of this plane's 8 ideal cuts it's the lowest in r²SCAN, at the exact composition. Those cuts are all between whole layers. A face with only part of its top layer wasn't among them, and can be lower.", "method": "Plane-wave PAW DFT, in a periodic slab of 128 atoms, 8.3 Å thick, with its lowest layers held, about 15 Å of vacuum and a dipole correction, at the perfect crystal's lattice at 0 K, with no spin–orbit coupling or zero-point energy. The learned potential PET-MAD proposed the starting structures, and gives none of the values. Structures and vibrations are r²SCAN's, without spin, with 0.25 eV of Gaussian smearing and k-points about 0.22 Å⁻¹ apart. Energies are single points on an interpolated mesh that is twice as fine, extrapolated from 0.15 eV of smearing to none, each with a search for lower electronic and magnetic states at 0.39 Å⁻¹. PBEsol and RPBE take those structures, scaled to their own volumes of the crystal. The smooth cutoff's middle is 450 eV in r²SCAN and 360 eV in the others. In our usual cell, of 80 sites, the defect came too near its own image, so the whole search was repeated in this wider one. The runs below include every cell's, and our tests of size began from the usual cells. The chemical potentials come from a bulk cell of 100 sites.", "lab_check": "This method missed its lab check. The main method differed from 11 measured barriers of a metal's own adatom, on faces of Al, Cu, Ir, Rh and W, by 22% on average (9 too high), and gave no value for 1 more. Our limit for passing is 20%. Vacancies, formation energies and compounds' faces are unchecked.", "our_tests": "In r²SCAN, on pure metals, larger slabs moved 47 defects' easiest barriers on average by 5% of their mean size (0.29 eV at most, and 8 by over 10%), their formation energies by 10% (0.22 eV, and 22), and 39 activation energies by 4% (0.28 eV, and 7). Denser k-points moved barriers and activation energies by under 1% on average, and δD's prefactor by up to twofold. Compounds' faces weren't tested so. A search can miss a lower form or route. ", "about": "As this defect travels it carries 1 Al atom the other way. A migration barrier is the highest saddle of the lowest route found on which the defect advances without end, over the lowest form that has the same atoms, which needn't lie on that route. How much it carries depends on its number too, so the activation energy adds its formation energy, with atoms taken from or given to the bulk. That is an effective energy at 300 °C, with the chemical potentials that the bulk's single defects set at the exact composition. δD is its number per area in equilibrium, with its vibrations' entropy, times its diffusion coefficient and an atom's volume, on a terrace with no steps or thermal expansion. Neither δD nor the activation energy is given where it forms for under 0.15 eV in this slab, since a face with so cheap a defect wouldn't stay as it was cut. Rates are from classical harmonic transition-state theory, with the forms in equilibrium with each other, and are poor for barriers under about 0.15 eV. All methods use r²SCAN's vibrations of all the free atoms, in which any mode under 0.8 THz counts as that, but for a saddle's unstable one. Diffusion is that of a walk on the listed hops. A hop with no prefactor of its own takes that of r²SCAN's limiting one, and a form with no vibrations of its own takes the entropy of r²SCAN's lowest. The walk's count of parallel paths can be threefold off. The temperatures stand for a working chip, an accelerated test and the hottest step in making its wiring, at zero pressure. The current's force isn't calculated here. Lengths are in Å, volumes in Å³, charges in e and moments in μB. Bader charges are rough, and are left out where the program found their basins unstable.", "search": {"about": "The potential tried hops of near atoms of either element into an empty site, and of two in a chain where one alone fell back. The defect had to stay within about 5 Å across, with at most three further misplaced atoms or empty sites, and no deeper than 1.6 Å. It sought no saddle over 7 eV. r²SCAN screened the likely hops by single points, and refined the lowest routes by climbing-image elastic bands.", "on the potential": {"forms": 1, "elastic bands": 3}, "in r²SCAN": {"single points": 3, "relaxations": 3, "elastic bands": 5}}, "effective formation energy of its lowest form, eV": {"RPBE": 0.8}, "supercell": [[8.1312, -11.9816, 0.0], [8.1312, 11.9816, 0.0], [0.0, 0.0, 23.0]], "top layers of the clean face, in r²SCAN": {"Al": {"mean Bader charge": 1.28}, "Cu": {"mean Bader charge": -1.89}}, "forms, with energies over each method's lowest": [{"form": 1, "energy, eV": {"r²SCAN": 0.0, "PBEsol": 0.0, "RPBE": 0.0}, "in r²SCAN": {"parts": [{"part": "Al vacancy", "site's depth under the top": 0.0, "neighbours": {"Cu": "1 at 2.47, 2 at 2.54", "Al": "2 at 2.63, 1 at 2.70"}, "neighbours in the perfect cell": {"Cu": "1 at 2.42, 2 at 2.46", "Al": "2 at 2.74, 1 at 2.76"}, "neighbours' mean Bader charges": {"Cu": -1.43, "Al": 1.37}}], "structure": {"elements, in order": "Al24Cu32Al39Cu32", "positions": [[10.164, -7.4599, 7.3426], [4.0656, 1.5421, 7.8519], [4.0656, 4.0286, 9.3098], [6.0984, 4.5217, 7.3426], [8.1312, 1.5421, 7.8519], [8.1312, 4.0286, 9.3098], [8.1312, 10.5125, 7.3426], [10.164, 7.5329, 7.8519], [2.0328, -1.9622, 9.3098], [8.1312, -1.4691, 7.3426], [10.164, -4.4487, 7.8519], [10.164, -1.9622, 9.3098], [10.164, 4.5217, 7.3426], [12.1968, 1.5421, 7.8519], [12.1968, 4.0286, 9.3098], [4.0656, -1.4691, 7.3426], [6.0984, -4.4487, 7.8519], [6.0984, -1.9622, 9.3098], [12.1968, -1.4691, 7.3426], [6.0984, 7.5329, 7.8519], [14.2296, -1.9622, 9.3098], [6.0984, -7.4599, 7.3426], [8.1312, -10.4395, 7.8519], [8.1312, -7.953, 9.3098], [2.0328, 2.0664, 6.5], [2.0328, 0.0581, 8.0486], [2.0328, 2.5117, 9.0037], [10.164, -6.4361, 9.616], [6.0984, 2.0664, 6.5], [6.0984, 0.0581, 8.0486], [6.0984, 2.5117, 9.0037], [6.0984, 5.5455, 9.616], [8.1312, 8.0572, 6.5], [8.1312, 6.0489, 8.0486], [8.1312, 8.5025, 9.0037], [8.1312, 11.5363, 9.616], [8.1312, -3.9244, 6.5], [8.1312, -5.9327, 8.0486], [8.1312, -3.4791, 9.0037], [8.1312, -0.4453, 9.616], [10.164, 2.0664, 6.5], [10.164, 0.0581, 8.0486], [10.164, 2.5117, 9.0037], [10.164, 5.5455, 9.616], [4.0656, -3.9244, 6.5], [4.0656, -5.9327, 8.0486], [4.0656, -3.4791, 9.0037], [4.0656, -0.4453, 9.616], [12.1968, -3.9244, 6.5], [12.1968, -5.9327, 8.0486], [12.1968, -3.4791, 9.0037], [12.1968, -0.4453, 9.616], [14.2296, 2.0664, 6.5], [14.2296, 0.0581, 8.0486], [14.2296, 2.5117, 9.0037], [6.0984, -6.4361, 9.616], [2.033, 0.4937, 10.7969], [10.1637, -8.4853, 11.2919], [3.9714, 2.4601, 13.1393], [4.067, 5.2784, 13.5366], [6.0982, 0.5006, 10.7891], [6.0611, 3.4856, 11.3001], [8.132, 2.5135, 13.0954], [8.1336, 5.2758, 13.5714], [6.0955, 1.7425, 14.7205], [8.1324, 6.4884, 10.8005], [8.1438, 9.5112, 11.291], [10.1641, 8.4996, 13.0824], [2.0331, -0.6386, 13.5127], [8.137, 7.7516, 14.7733], [8.1269, -5.4899, 10.7898], [8.1264, -2.4845, 11.2846], [10.1642, -3.4783, 13.0756], [10.1644, -0.7263, 13.561], [8.1354, -4.2347, 14.7636], [10.164, 0.504, 10.7846], [10.1642, 3.5159, 11.2844], [12.1967, 2.5138, 13.0957], [12.1944, 5.2759, 13.5717], [10.1644, 1.748, 14.7631], [4.0644, -5.4933, 10.8002], [4.0531, -2.4705, 11.291], [6.0893, -3.4851, 13.1007], [6.1156, -0.7504, 13.53], [4.0599, -4.2298, 14.7732], [12.2012, -5.4901, 10.7898], [12.2017, -2.4843, 11.2846], [6.1079, 8.4963, 13.1007], [14.2128, -0.7501, 13.5291], [12.1929, -4.235, 14.7635], [14.2298, 0.5006, 10.7891], [6.1354, -8.4954, 11.3001], [8.2249, -9.5214, 13.1382], [8.1294, -6.7025, 13.5358], [14.2333, 1.7428, 14.7205], [4.0579, 1.9777, 10.5819], [8.1292, 11.9457, 12.0949], [10.1633, -8.0412, 13.6271], [4.1247, 0.3368, 14.4683], [8.1279, 1.9798, 10.5708], [4.0679, -0.0361, 12.0949], [6.0902, 3.9059, 13.655], [8.1278, 0.3846, 14.4662], [10.164, 7.9611, 10.5566], [6.0977, 5.9344, 12.0989], [8.1549, 9.9065, 13.6631], [10.1641, 6.3898, 14.4801], [10.164, -4.0085, 10.5445], [6.0989, -6.0466, 12.0988], [8.1398, -2.0905, 13.6478], [10.164, -5.5839, 14.4538], [12.2003, 1.9799, 10.571], [8.1399, -0.0424, 12.0885], [10.1641, 3.9058, 13.6538], [12.201, 0.385, 14.4663], [6.091, -4.0113, 10.5757], [10.1641, 5.9531, 12.1031], [4.0424, -2.075, 13.6631], [6.0969, -5.5895, 14.472], [6.1058, 7.9701, 10.5758], [10.1641, -5.9967, 12.0835], [12.1889, -2.0907, 13.6479], [6.1001, 6.3917, 14.4719], [8.1389, -10.004, 10.5817], [12.1881, -0.0423, 12.0887], [6.1067, -8.0753, 13.6554], [8.0726, -11.6448, 14.468]]}}}, {"form": 2, "energy, eV": {"r²SCAN": 0.33, "PBEsol": 0.37, "RPBE": 0.25}, "in r²SCAN": {"parts": [{"part": "Al vacancy", "site's depth under the top": 0.0}], "other atoms far off any site, with that distance": [["Al", 1.43], ["Al", 1.14]]}}, {"form": 3, "energy, eV": {"r²SCAN": 0.8, "PBEsol": 0.82, "RPBE": 0.71}, "in r²SCAN": {"parts": [{"part": "Al vacancy", "site's depth under the top": 0.0}, {"part": "Al vacancy", "site's depth under the top": 0.0}, {"part": "Al adatom", "height over the top": 0.48, "straight beneath": "no atom", "neighbours": {"Cu": "1 at 2.48, 1 at 2.63, 1 at 2.86", "Al": "1 at 2.59, 1 at 2.63, 1 at 2.80"}}], "the parts' distances from each other": [6.33, 4.47, 2.54]}}], "hops, with energies likewise": [{"hop": 1, "from form": 1, "to form": 2, "moves": ["Al goes 1.42 Å, from Al's site to off the sites", "Al goes 1.16 Å, from Al's site to off the sites"], "saddle, eV": {"r²SCAN": 0.4, "PBEsol": 0.4, "RPBE": 0.31}}, {"hop": 2, "from form": 2, "to form": 3, "moves": ["Al goes 1.73 Å, from off the sites to Al's site", "Al goes 1.63 Å"], "saddle, eV": {"r²SCAN": 0.92, "PBEsol": 0.9, "RPBE": 0.81}, "r²SCAN Vineyard prefactor from form 1, THz": 61.0}, {"hop": 3, "from form": 1, "to form": 3, "moves": ["Al goes 2.53 Å, from Al's site to off the sites"], "saddle, eV": {"r²SCAN": 0.95, "PBEsol": 0.92, "RPBE": 0.84}, "r²SCAN Vineyard prefactor from form 1, THz": 41.0}], "directions": {"along [0-10]": {"the hops in one period of r²SCAN's route, each in some orientation and sense": [3, 2, 1], "limiting hop": {"r²SCAN": 3, "PBEsol": 3, "RPBE": 3}, "migration barrier, eV": {"r²SCAN": 0.95, "PBEsol": 0.92, "RPBE": 0.84, "spread": "0.11 eV, or 12% of their mean size"}, "activation energy, with its formation, eV": {"r²SCAN": 1.97, "PBEsol": 1.93, "RPBE": 1.64, "spread": "0.33 eV, or 18% of their mean size"}, "rates": {"r²SCAN unstable mode, i THz": 2.7, "r²SCAN Vineyard prefactor from form 1, in the fixed cell, THz": 41.0, "log10 of the passages over one such saddle each way, per second, over the number of defects in the lowest form": {"100 °C": {"r²SCAN": 0.8, "PBEsol": 1.2, "RPBE": 2.3, "spread": 1.5}, "300 °C": {"r²SCAN": 5.3, "PBEsol": 5.6, "RPBE": 6.2, "spread": 0.9}, "400 °C": {"r²SCAN": 6.5, "PBEsol": 6.8, "RPBE": 7.3, "spread": 0.8}}}, "log10 of the defect's own diffusion coefficient at 300 °C, in cm²/s": {"r²SCAN": -10.0, "PBEsol": -9.7, "RPBE": -9.0}, "log10 of δD, in cm³/s": {"100 °C": {"r²SCAN": -35.8, "PBEsol": -35.3, "RPBE": -31.3, "spread": 4.5}, "300 °C": {"r²SCAN": -26.6, "PBEsol": -26.3, "RPBE": -23.7, "spread": 2.9}, "400 °C": {"r²SCAN": -24.0, "PBEsol": -23.8, "RPBE": -21.5, "spread": 2.5}}, "limiting saddle, in r²SCAN": {"moving atoms": [{"element": "Al", "off the straight line": 0.27, "neighbours": {"Cu": "1 at 2.40, 1 at 2.46", "Al": "1 at 2.61, 1 at 2.88"}, "Bader charge": 0.87}], "structure": {"elements, in order": "Al24Cu32Al39Cu32", "positions": [[10.164, -7.4599, 7.3426], [4.0656, 1.5421, 7.8519], [4.0656, 4.0286, 9.3098], [6.0984, 4.5217, 7.3426], [8.1312, 1.5421, 7.8519], [8.1312, 4.0286, 9.3098], [8.1312, 10.5125, 7.3426], [10.164, 7.5329, 7.8519], [2.0328, -1.9622, 9.3098], [8.1312, -1.4691, 7.3426], [10.164, -4.4487, 7.8519], [10.164, -1.9622, 9.3098], [10.164, 4.5217, 7.3426], [12.1968, 1.5421, 7.8519], [12.1968, 4.0286, 9.3098], [4.0656, -1.4691, 7.3426], [6.0984, -4.4487, 7.8519], [6.0984, -1.9622, 9.3098], [12.1968, -1.4691, 7.3426], [6.0984, 7.5329, 7.8519], [14.2296, -1.9622, 9.3098], [6.0984, -7.4599, 7.3426], [8.1312, -10.4395, 7.8519], [8.1312, -7.953, 9.3098], [2.0328, 2.0664, 6.5], [2.0328, 0.0581, 8.0486], [2.0328, 2.5117, 9.0037], [10.164, -6.4361, 9.616], [6.0984, 2.0664, 6.5], [6.0984, 0.0581, 8.0486], [6.0984, 2.5117, 9.0037], [6.0984, 5.5455, 9.616], [8.1312, 8.0572, 6.5], [8.1312, 6.0489, 8.0486], [8.1312, 8.5025, 9.0037], [8.1312, 11.5363, 9.616], [8.1312, -3.9244, 6.5], [8.1312, -5.9327, 8.0486], [8.1312, -3.4791, 9.0037], [8.1312, -0.4453, 9.616], [10.164, 2.0664, 6.5], [10.164, 0.0581, 8.0486], [10.164, 2.5117, 9.0037], [10.164, 5.5455, 9.616], [4.0656, -3.9244, 6.5], [4.0656, -5.9327, 8.0486], [4.0656, -3.4791, 9.0037], [4.0656, -0.4453, 9.616], [12.1968, -3.9244, 6.5], [12.1968, -5.9327, 8.0486], [12.1968, -3.4791, 9.0037], [12.1968, -0.4453, 9.616], [14.2296, 2.0664, 6.5], [14.2296, 0.0581, 8.0486], [14.2296, 2.5117, 9.0037], [6.0984, -6.4361, 9.616], [2.0333, 0.5022, 10.7776], [10.1604, -8.4863, 11.2956], [3.9661, 2.4501, 13.1534], [4.0337, 5.2412, 13.5023], [6.0981, 0.5009, 10.7922], [6.0686, 3.5019, 11.3064], [8.1254, 2.5219, 13.0902], [8.1203, 5.3708, 13.5571], [6.097, 1.7433, 14.7273], [8.1287, 6.4795, 10.8167], [8.097, 9.5221, 11.2947], [10.185, 8.4362, 12.8309], [2.0321, -0.6211, 13.5158], [9.395, 8.6192, 15.3157], [8.1231, -5.4861, 10.7801], [8.1177, -2.481, 11.286], [10.1604, -3.4797, 13.0765], [10.1599, -0.726, 13.565], [8.1245, -4.242, 14.7631], [10.1651, 0.5042, 10.7916], [10.1514, 3.5279, 11.2958], [12.1809, 2.5304, 13.1126], [12.1824, 5.3114, 13.5672], [10.1553, 1.745, 14.7665], [4.0692, -5.5047, 10.8115], [4.0908, -2.4603, 11.28], [6.0555, -3.4965, 13.1237], [6.1105, -0.7507, 13.5165], [3.986, -4.1865, 14.848], [12.1991, -5.49, 10.7922], [12.2373, -2.5073, 11.3033], [6.2078, 8.4374, 13.1845], [14.2271, -0.7706, 13.5039], [12.1843, -4.2488, 14.7356], [14.2303, 0.5028, 10.7885], [6.1281, -8.4881, 11.3017], [8.2017, -9.5223, 13.1301], [8.1102, -6.7034, 13.5474], [14.2221, 1.7391, 14.7221], [4.0614, 1.9849, 10.5998], [8.1399, 11.9552, 12.095], [10.1352, -8.0562, 13.6316], [4.1276, 0.3293, 14.4728], [8.128, 1.9785, 10.5685], [4.0612, -0.0408, 12.0965], [6.1017, 3.9103, 13.6689], [8.1229, 0.3857, 14.468], [10.1624, 7.9289, 10.4615], [6.0925, 5.9481, 12.1133], [8.2017, 9.9045, 13.6815], [10.1399, 6.4155, 14.5175], [10.1661, -4.0054, 10.5484], [6.1091, -6.043, 12.1023], [8.1309, -2.0951, 13.6487], [10.1553, -5.5934, 14.4487], [12.1954, 1.9871, 10.5904], [8.1397, -0.0394, 12.0921], [10.136, 3.9299, 13.6776], [12.201, 0.3825, 14.4599], [6.0876, -4.0091, 10.5853], [10.1635, 5.9526, 12.1202], [4.0087, -2.0806, 13.6681], [6.0536, -5.5721, 14.4897], [6.1116, 7.9724, 10.6013], [10.1457, -6.0007, 12.0777], [12.1968, -2.0958, 13.6566], [6.0145, 6.3121, 14.4944], [8.1357, -10.0013, 10.5808], [12.1943, -0.0576, 12.0895], [6.0865, -8.0684, 13.6603], [8.0623, -11.6432, 14.4707]]}}}, "across [0-10]": {"the hops in one period of r²SCAN's route, each in some orientation and sense": [3, 2, 1], "limiting hop": {"r²SCAN": 3, "PBEsol": 3, "RPBE": 3}, "energies and rates": "the same as along [0-10]", "log10 of the defect's own diffusion coefficient at 300 °C, in cm²/s": {"r²SCAN": -9.0, "PBEsol": -8.7, "RPBE": -8.1}, "log10 of δD, in cm³/s": {"100 °C": {"r²SCAN": -34.9, "PBEsol": -34.4, "RPBE": -30.4, "spread": 4.5}, "300 °C": {"r²SCAN": -25.6, "PBEsol": -25.3, "RPBE": -22.7, "spread": 2.9}, "400 °C": {"r²SCAN": -23.1, "PBEsol": -22.8, "RPBE": -20.6, "spread": 2.5}}}}, "in a cell of 80 sites, which isn't used": {"effective formation energy, eV": {"RPBE": 0.8}, "migration barrier, eV": {"along [0-10]": {"r²SCAN": 0.93, "PBEsol": 0.91, "RPBE": 0.82}, "across [0-10]": {"r²SCAN": 0.93, "PBEsol": 0.91, "RPBE": 0.82}}}, "for reference, copper's vacancy on (111), calculated alike": {"migration barrier, eV": {"r²SCAN": 0.74, "PBEsol": 0.75, "RPBE": 0.63}, "activation energy, with its formation, eV": {"r²SCAN": 1.61, "PBEsol": 1.68, "RPBE": 1.35}}, "doubts": ["Some of these results are doubtful; see the notes after them."], "notes_on_the_results": {"doubts": ["On the potential it also had a lower form that was too wide, deep or tangled to be followed.", "We chose this cut among ideal ones. ", "In r²SCAN the Al adatom on (20-1) forms for under 0.15 eV, so in equilibrium this face wouldn't stay as it was cut.", "In r²SCAN the Cu vacancy on (20-1) forms for under 0.15 eV, so in equilibrium this face wouldn't stay as it was cut."]}, "run_times": ["r²SCAN relaxation of the crystal, and its stresses in each functional, in the DFT code (10 atoms): 344 s on 16 vCPUs (AMD EPYC).", "r²SCAN relaxation of the clean face in the DFT code (16 atoms): 28 s on 16 vCPUs (Intel Xeon).", "r²SCAN relaxation, 4 runs (79 to 127 atoms): 58 to 137 s each on 16 vCPUs (AMD EPYC, AMD EPYC 9755).", "r²SCAN single point, with a search for lower electronic states, in the DFT code (80 atoms): 532 s on 16 vCPUs (Intel Xeon 6975P-C).", "PBEsol single point, with a search for lower electronic states, in the DFT code (80 atoms): 186 s on 16 vCPUs (Intel Xeon 6975P-C).", "RPBE single point, with a search for lower electronic states, in the DFT code (80 atoms): 169 s on 16 vCPUs (Intel Xeon 6975P-C).", "r²SCAN vibrations in the DFT code (80 atoms): 2,212 s on 16 vCPUs (Intel Xeon).", "search for forms and paths on a learned potential, 2 runs (79 to 127 atoms): 184 to 427 s each on 16 vCPUs (AMD EPYC).", "r²SCAN single points on proposed structures in the DFT code, 2 runs (79 to 127 atoms): 15 s each on one H100.", "r²SCAN climbing-image elastic band in the DFT code, 6 runs (79 to 127 atoms): 25 to 46 s each on one H100.", "r²SCAN climbing-image elastic band in the DFT code, 2 runs (79 atoms): 271 to 502 s each on 16 vCPUs (AMD EPYC, AMD EPYC 9R45).", "r²SCAN relaxation, 4 runs (79 to 128 atoms): 11 to 13 s each on one H100.", "r²SCAN single point, with a search for lower electronic states, in the DFT code, 11 runs (79 to 128 atoms): 21 to 35 s each on one H100.", "PBEsol single point, with a search for lower electronic states, in the DFT code, 11 runs (79 to 128 atoms): 14 to 23 s each on one H100.", "RPBE single point, with a search for lower electronic states, in the DFT code, 11 runs (79 to 128 atoms): 15 to 21 s each on one H100.", "r²SCAN vibrations, for some of the atoms, in the DFT code, 17 runs (79 to 127 atoms): 118 to 186 s each on one H100.", "r²SCAN vibrations in the DFT code (128 atoms): 80 s on one H100.", "r²SCAN vibrations, for some of the atoms, in the DFT code (127 atoms): 5,921 s on 16 vCPUs (Intel Xeon 6975P-C)."]}